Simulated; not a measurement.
{"formula": "CaAgAs", "space_group": "Pnma", "property": "band gap under pressure", "method": {"name": "r²SCAN, from cells of slightly less and more volume with the shape and atoms relaxed, at 0 K", "program": "dft", "known_error": "In our tests of r²SCAN on nine mostly stiff crystals without moments, the gap's dE/d ln V was on average 1.0 eV from the measured one and its dE/dP 7 meV per GPa, though a soft crystal's error per GPa can be many times that."}, "caution": "The crystal's structure or ground state is in some doubt; see the notes after the results.", "values": {"gap_slope_with_pressure_meV_per_GPa": 39.3, "gap_slope_with_log_volume_eV": -2.58, "least_direct_gap_slope_with_log_volume_eV": -2.58, "hydrostatic_bulk_modulus_GPa": 65.7}, "structure": {"cell": {"a": 7.294, "b": 4.285, "c": 8.241}, "sites": [["Ca", "4c", 0.0339, 0.25, 0.1838], ["Ag", "4c", 0.1341, 0.25, 0.558], ["As", "4c", 0.2496, 0.25, 0.8752]], "relaxed_in": "r²SCAN", "starting_structure": "a calculated one from the Open Quantum Materials Database"}, "ground_state": {"method": "r²SCAN", "program": "dft", "energy_above_hull_meV_per_atom": 14, "band_gap_eV": 0.21, "magnetic_order": "none"}, "notes_on_the_results": {"notes": ["With 1% less and more volume (steps of 0.01 in ln V), and the shape and atoms relaxed, the pressure changes by +0.67 and −0.64 GPa, which is a bulk modulus of 65.7 GPa. Each 1% of volume changes a by 0.38%, b by 0.29% and c by 0.33%.", "The r²SCAN gap changes by +26 meV when squeezed and by −26 meV when stretched, so dE/d ln V is −2.58 eV and dE/dP is 39.3 meV per GPa.", "The gap stays direct, so the least direct gap has nearly the same slope.", "The remaining notes are on the crystal's structure and ground state.", "The crystal lies 14 meV per atom above another structure of this formula, a measured one (COD 7209305) in space group P-62m.", "In r²SCAN, a gap as narrow as this crystal's is often half the real one, or less."]}, "run_times": {"this_property": ["r²SCAN relaxation in a fixed cell, 6 runs (12 atoms, 160 k-points): from 9 s (1 step) to 16 s (4 steps) on 16 vCPUs (AMD EPYC), summing to 77 s.", "r²SCAN single point with band energies, 3 runs (12 atoms, 90 k-points, bands at 120 k-points): 14 to 17 s each on 16 vCPUs (AMD EPYC), summing to 47 s.", "Together these used 33 vCPU-minutes."]}}